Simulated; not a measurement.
{"formula": "Ti6CN5", "space_group": "C2/m", "property": "electric field gradients and quadrupole couplings", "method": {"name": "r²SCAN", "program": "dft", "known_error": "In our tests on 74 crystals, 83 quadrupole couplings of various elements lay typically 10% from the measured ones, and within 25% four times in five, though small ones can be far off."}, "notes": ["The gradients are for atoms at rest. Vzz is the tensor's principal value of largest size. A coupling is the size of eQVzz/h, for the isotope's tabulated quadrupole moment Q (Stone, IAEA, INDC(NDS)-0833, 2021). A site's number counts its element's sites in the structure's order."], "caution": "Some of these results are doubtful; see the notes after them.", "structure": {"cell": {"a": 5.203, "b": 9.013, "c": 5.206, "beta": 109.52}, "sites": [["Ti", "4i", 0.2461, 0, 0.7578], ["Ti", "8j", 0.2459, 0.1641, 0.2498], ["C", "2a", 0, 0, 0], ["N", "2d", 0, 0.5, 0.5], ["N", "4g", 0, 0.3331, 0], ["N", "4h", 0, 0.1661, 0.5]], "relaxed_in": "r²SCAN", "starting_structure": "a calculated one from the Alexandria database"}, "values": {"sites": {"Ti1": {"Vzz_1e21_V_per_m2": -2.21, "asymmetry": 0.01, "isotope": "49Ti", "quadrupole_coupling_size_MHz": 13.2, "highest_NQR_line_MHz": 2.82}, "Ti2": {"Vzz_1e21_V_per_m2": -2.33, "asymmetry": 0.09, "isotope": "49Ti", "quadrupole_coupling_size_MHz": 13.9, "highest_NQR_line_MHz": 2.98}, "C": {"Vzz_1e21_V_per_m2": -0.18, "asymmetry": 0.23}, "N1": {"Vzz_1e21_V_per_m2": 0.81, "asymmetry": 0.44, "Vzz_axis": "towards a neighbouring Ti", "isotope": "14N", "quadrupole_coupling_size_MHz": 0.398, "highest_NQR_line_MHz": 0.342}, "N2": {"Vzz_1e21_V_per_m2": 0.21, "asymmetry": 0.26, "Vzz_axis": "along c", "isotope": "14N", "quadrupole_coupling_size_MHz": 0.103, "highest_NQR_line_MHz": 0.084}, "N3": {"Vzz_1e21_V_per_m2": -0.5, "asymmetry": 0.04, "Vzz_axis": "towards a neighbouring Ti", "isotope": "14N", "quadrupole_coupling_size_MHz": 0.247, "highest_NQR_line_MHz": 0.188}}}, "ground_state": {"method": "r²SCAN", "program": "dft", "energy_above_hull_meV_per_atom": 0, "magnetic_order": "none"}, "notes_on_the_results": {"notes": ["By Löwdin's projections, N1's p orbital along the axis of Vzz holds 1.43 electrons, and the two across it 1.44 each on average; N2's p orbital along the axis of Vzz holds 1.44 electrons, and the two across it 1.44 each on average; N3's p orbital along the axis of Vzz holds 1.44 electrons, and the two across it 1.43 each on average. These counts move charge from anions to cations, so they compare only between sites with like neighbours, and to about 0.03 electron. In our tests an imbalance of under 0.2 electron followed the gradient poorly.", "At Ti1, Ti2 and C, a coarser mesh of k-points may change the gradient by up to a quarter, or by 0.04 × 10²¹ V/m² where it is small."]}, "run_times": {"this_property": ["r²SCAN single point with electric field gradients, 2 runs (12 atoms): 13 s (900 k-points) and 17 s (12×12×12 k-mesh) on 16 vCPUs (AMD EPYC).", "r²SCAN single point (12 atoms, 900 k-points): 9 s on 16 vCPUs (AMD EPYC).", "Together these used 10 vCPU-minutes."]}}